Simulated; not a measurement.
{"formula": "MnPtGa", "space_group": "P6_3/mmc", "property": "relaxed structure and ground state", "method": {"name": "BLYP", "program": "dft", "in_general": "The crystal is relaxed with density functional theory in a plane-wave PAW code, using BLYP, a GGA functional, with spin. DFT starts from a learned potential's guess (PET-MAD or PET-OMat) where that lies near the starting structure, and from the starting structure too where the guess goes far. A few collinear magnetic orders are tried wherever a moment survives, and the relaxation keeps the starting symmetry unless such an order lowers it. All this is at 0 K, for perfectly ordered crystals, without zero-point energy, spin–orbit coupling, a Hubbard U or long-range dispersion forces."}, "values": {"volume_Å3_per_atom": 16.03, "density_g_per_cm3": 11.04, "formation_energy_eV_per_atom": -0.386, "band_gap_eV": 0.0, "magnetic_order": "antiferromagnetic", "net_spin_moment_μB_per_formula_unit": 0.0, "largest_atomic_spin_moment_μB": 3.72}, "structure": {"cell": {"a": 4.398, "c": 5.741}, "sites": [["Mn", "2a", 0, 0, 0], ["Pt", "2c", "1/3", "2/3", 0.25], ["Ga", "2d", "1/3", "2/3", 0.75]], "relaxed_in": "BLYP", "starting_structure": "a measured one from the Crystallography Open Database", "before_relaxation": {"space_group": "P6_3/mmc", "cell": {"a": 4.328, "c": 5.576}, "sites": [["Mn", "2a", 0, 0, 0], ["Pt", "2c", "1/3", "2/3", 0.25], ["Ga", "2d", "1/3", "2/3", 0.75]]}}, "measured": ["Measured at an unlisted temperature: a = 4.328 Å and c = 5.576 Å (Journal of the Less-Common Metals 99, 125, 1984; COD 1523336). The relaxed volume is 6.3% larger."], "notes_on_the_results": {"notes": ["Relaxed MnPtGa: space group P6_3/mmc, 6 atoms in the primitive cell, 16.03 Å³ per atom, 11.04 g/cm³", "Neighbours: Mn has 2 Mn at 2.87 Å, 6 Pt at 2.92 Å and 6 Ga at 2.92 Å. Pt has 5 Ga (3 at 2.54 and 2 at 2.87 Å) and 6 Mn at 2.92 Å. Ga has 5 Pt (3 at 2.54 and 2 at 2.87 Å) and 6 Mn at 2.92 Å. The shortest Pt–Pt distance is 3.83 Å and Ga–Ga 3.83 Å.", "Formation energy: −0.386 eV per atom, from α-Mn (space group I-43m, taken as ferrimagnetic, unlike the real metal), fcc Pt (space group Fm-3m) and α-Ga (space group Cmce).", "Magnetism: antiferromagnetic, with no net moment. Spins are opposed in half of the Mn–Mn pairs at 2.87 Å. The spins form (001) layers 2.9 Å apart, two up and two down. The moments within atomic spheres, whose radii are about 0.4 of each atom's shortest bond and so grow with it, are Mn ±3.72; Pt ±0.11 and 0.00; Ga ±0.05 and 0.00 μB.", "This is the lowest state found from seven collinear starts. On the structure relaxed from parallel spins, rougher runs with fewer k-points give the states these energies in meV per Mn, by the share of Mn–Mn pairs that are opposed: this order (half at 2.89 Å and none at 4.40 Å), −6.2; all at 2.89 Å and none at 4.40 Å, −1.5; parallel, 0; none at 2.89 Å and 1/3 at 4.40 Å, +10.0. With each relaxed and with the full k-points, this state lies 9.5 meV per Mn below parallel spins. The list leaves out further states, from +41 up.", "Band gap (BLYP): none, so it is a metal. The density of states at the Fermi level, averaged over about 0.1 eV, is 0.54 per eV per atom."]}, "run_times": {"this_calculation": ["BLYP single point, 11 runs (spin-polarised): from 4 s (6 atoms, 108 k-points) to 29 s (12 atoms, 605 k-points) on 4 vCPUs (AMD EPYC), summing to 2.4 min.", "BLYP single point (24 atoms, 96 k-points, spin-polarised, light settings): 13 s on 16 vCPUs (Intel Xeon).", "BLYP relaxation (6 atoms, 567 k-points, spin-polarised, 7 steps): 10 s on 4 vCPUs (AMD EPYC).", "BLYP relaxation, 4 runs (spin-polarised, 5 steps): from 6 s (6 atoms, 1,089 k-points) to 16 s (12 atoms, 605 k-points) on 16 vCPUs (AMD EPYC), summing to 35 s.", "BLYP single point with band energies (12 atoms, 605 k-points, bands at 120 k-points, spin-polarised): 17 s on 16 vCPUs (AMD EPYC).", "Together these used 28 vCPU-minutes."]}}